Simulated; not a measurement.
{"formula": "CaV4O10", "space_group": "Pmm2", "property": "surface energy and work function", "of": {"face": "(0 1 1)", "terminations": ["half a plane of O, with VO at 1.59 Å and O at 2.25 Å beneath it as cut", "O, with O at 1.16 Å, O at 1.34 Å, V at 1.46 Å, V at 1.66 Å, half a plane of O at 1.85 Å and O at 2.54 Å beneath it as cut"]}, "method": {"name": "r²SCAN on a slab", "program": "dft", "known_error": "In our r²SCAN tests on four faces of Fe and Ni, work functions were 0.25 to 1.0 eV too low, and Fe's mean surface energy matched measurement; other magnets' are untested."}, "notes": ["The slab was started in the crystal's magnetic order, and no other was tried at the face.", "The surface stress is rough: in our test on one face of a metal, it went from 0.8 to 1.9 N/m with the mesh and the thickness.", "The moments are sizes, for each element's outermost atoms, however deep those lie. Each is within a sphere whose radius is about 0.4 of its atom's shortest bond, so a change in that bond at the face changes the value by that alone.", "The cut isn't flat, but goes round some atoms.", "The cut breaks 6.8 Ca–O (2.49 to 2.51 Å) and 2.3 V–O (1.89 Å) bonds per nm², for the two new faces together.", "The slab's two sides differ, so its energy and stress are their means, and any pair of numbers is in the order of the terminations.", "The slab's atoms weren't shaken in DFT, so any distortion that orders the orbitals at the face may have been missed. In our tests with a U on six faces whose ions have a choice of orbitals, shaking lowered two surface energies, by 12 and 23%.", "The slab is bare and stoichiometric. A learned potential (PET-OMat) chose its cut and starting positions, from which r²SCAN relaxed it, with its middle held. A reconstruction may have been missed, and no other thickness was tried.", "The remaining notes are on the crystal's structure and ground state.", "Without a U, r²SCAN can turn an insulating oxide or halide with moments into a metal.", "r²SCAN can give a metal moments that are too large, or that the real one lacks, and can choose the wrong order."], "caution": "Some of these results are doubtful; see the notes after them.", "values": {"mean_surface_energy_J_per_m2": 0.53, "work_function_eV": [6.32, 5.66], "mean_tensile_surface_stress_averaged_over_directions_N_per_m": 0.3, "outer_atoms_move_out_from_slab_middle_A": [{"O": -0.1}, {"O": -0.15}], "moment_within_spheres_of_topmost_atoms_μB": [{"V": 0.0}, {"V": 0.17}], "their_moment_within_spheres_in_the_crystal_μB": [{"V": 0.54}, {"V": 0.19}]}, "structure": {"cell": {"a": 3.585, "b": 11.292, "c": 4.75}, "sites": [["Ca", "1a", 0, 0, 0], ["V", "2g", 0, 0.3487, 0.2234], ["V", "2h", 0.5, 0.1552, 0.4615], ["O", "1b", 0, 0.5, 0.3187], ["O", "1c", 0.5, 0, 0.3141], ["O", "2g", 0, 0.1726, 0.3316], ["O", "2g", 0, 0.3469, 0.8915], ["O", "2h", 0.5, 0.1274, 0.801], ["O", "2h", 0.5, 0.3192, 0.3416]], "relaxed_in": "r²SCAN", "starting_structure": "a calculated one from the Alexandria database", "slab": {"atoms": 90, "thickness_A": 13.1, "surface_cell": {"a": 3.59, "b": 24.5, "gamma": 90.0}}}, "ground_state": {"method": "r²SCAN", "program": "dft", "energy_above_hull_meV_per_atom": 41, "magnetic_order": "antiferromagnetic", "kind_of_order_is_decided_in_this_method": false}, "notes_on_the_results": {"notes": ["In r²SCAN+U (U = 1 eV on V) the crystal has a gap of 0.32 eV. Here it's relaxed and cut without the U, which our slabs keep only for closed shells, or for magnets with a clear gap. The slab's d or f electrons may still have settled in other orbitals than the crystal's, which isn't checked directly.", "The remaining notes are on the crystal's structure and ground state.", "Learned potentials relaxed some other structures of this formula and put them higher, and DFT didn't calculate them, so one may still be lower.", "The magnetic order is undecided, since the lowest states are too close to rank with confidence.", "The ground state's Fermi level lies about 0.7 eV above a gap of about 1.7 eV, with 4 electrons between them for every 30 atoms, and about 0.2 eV below a gap of about 0.4 eV, with 2 holes between them for every 30 atoms."]}, "run_times": {"this_property": ["The learned potential PET-OMat, first guess at the structure, which DFT may not use (30 atoms): 14 s on 4 vCPUs (AMD EPYC).", "The learned potential PET-OMat, screening and relaxations of candidate slabs, 4 runs: from 2.2 min (at most 96 atoms, 1 face) to 12 min (at most 172 atoms, 7 faces) on 16 vCPUs, summing to 26 min.", "r²SCAN relaxation in a fixed cell, 3 runs (spin-polarised, cell with vacuum): from 3.9 min (60 atoms, 44 k-points, 10 steps) to 11 min (90 atoms, 22 k-points, 7 steps) on 16 vCPUs (AMD EPYC), summing to 25 min.", "r²SCAN single point, 6 runs (spin-polarised): from 94 s (30 atoms, 672 k-points) to 7.6 min (90 atoms, 48 k-points, cell with vacuum) on 16 vCPUs (AMD EPYC), summing to 24 min.", "Together these used 20 vCPU-hours.", "These runs were for 3 cuts of its faces together."]}}